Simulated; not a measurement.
{"formula": "SiC", "space_group": "F-43m", "property": "a dopant's or impurity's charge states, levels and formation energy", "of": {"defect": "interstitial Cr"}, "series": ["Guests between the atoms in SiC (F-43m)", "Cr between the atoms in different crystals"], "results": {"r²SCAN": {"method": {"name": "r²SCAN supercell at one k-point, searched from several starting structures in PBEsol, corrected for its size, and set against HSE06's band edges, with the energies of the states that are stable or nearly so from a larger supercell of 144 atoms", "program": "VASP 6.6.1 for the supercells and the alignment of the band edges, and our DFT code for the host's permittivities, gap in HSE06 and competing phases, with our own scripts for the search, the relaxations and the size correction", "known_error": "As it's run here, against 10 measured levels of interstitials (all in Si or Ge), this method was 0.08 eV off on average, or 7% of the gap (18% at worst), where guessing mid-gap is 27% off. Any that it didn't find in the gap (2) count as at its edge. That passed our mark. The tests of the method as it's run here weren't blind: the calculation, and our rules for which values count, were refined after results on those cases had been seen, though nothing was fitted to them. Formation energies were checked only for 8 interstitial 3d metals in Si, and were 0.43 eV (16%) from measured ones on average, and mostly too low.", "formation_energies": "They are VASP's, all lowered by 0.01 eV, which is our DFT code's difference from it on single points at a charge of +1, each with its own elements. That is because VASP's PAW files here are lighter."}, "values": {"host_band_gap_in_HSE06_eV": 2.23, "stable_charges": [3, 2, 1, 0], "further_charges_may_be_stable": true, "transition_levels": [{"charges": "+3/+2", "above_valence_band_eV": 0.4, "below_conduction_band_eV": 1.82}, {"charges": "+2/+1", "above_valence_band_eV": 0.86, "below_conduction_band_eV": 1.37}, {"charges": "+1/0", "above_valence_band_eV": null, "below_conduction_band_eV": null}], "formation_energy_with_fermi_level_at_valence_band_top_eV": {"+4": 2.95, "+3": 2.9, "+2": 3.3, "+1": 4.16, "0": null}, "formation_energy_with_fermi_level_in_mid_gap_eV": 5.27, "growth_for_these_energies": {"favours_the_defect": "most", "chemical_potentials_from_elements_at_0_K_eV": {"Cr": -0.01}, "in_equilibrium_with": ["elemental C", "solid Cr₃Si from the Materials Project"]}, "unpaired_electrons": {"+3": 3, "+2": 4, "+1": 5}, "capture_of_a_carrier": {"charge_before": 2, "captures": "electron", "zero_phonon_line_eV": 1.37, "relaxation_energy_eV": 0.3, "mean_phonon_energy_meV": 90, "huang_rhys_factor": 3.3, "classical_barrier_to_nonradiative_capture_eV": 0.97, "emission_peak_if_radiative_eV": 1.07, "emission_width_at_300_K_eV": 0.4}}, "bader_charges": {"method": "Bader's partition of r²SCAN's density in our DFT code, on VASP's structures and spins, in units of e. They are usually much smaller than formal charges.", "by_the_cell's_charge": {"+3": {"guest": 1.09, "nearest_neighbours": [{"element": "C", "count": 4, "mean_charge": -2.59, "in_the_perfect_crystal": -2.89}]}, "+2": {"guest": 0.93, "nearest_neighbours": [{"element": "Si", "count": 5, "mean_charge": 2.79, "in_the_perfect_crystal": 2.89}, {"element": "C", "count": 4, "mean_charge": -2.66, "in_the_perfect_crystal": -2.89}]}, "+1": {"guest": 0.77, "nearest_neighbours": [{"element": "Si", "count": 6, "mean_charge": 2.78, "in_the_perfect_crystal": 2.89}, {"element": "C", "count": 4, "mean_charge": -2.74, "in_the_perfect_crystal": -2.89}]}}}, "second_code": {"method": "Our DFT code repeated the stable states in r²SCAN as single points on VASP's structures and spins, with its own PAW files and its own energies of the elements. It then searched each for a lower electronic state, with the spin free and the atoms held. The structures, the band edges, any change in a larger supercell and any hydrogen-like estimate are taken from the first calculation, so those aren't checked.", "levels_above_valence_band": {"(+3/+2)": {"VASP_eV": 0.4, "dft_eV": 0.43, "difference_as_percent_of_the_gap": 1.2}, "(+2/+1)": {"VASP_eV": 0.86, "dft_eV": 0.87, "difference_as_percent_of_the_gap": 0.7}}, "formation_energy_from_the_elements_in_mid_gap": {"VASP_eV": 5.26, "dft_eV": 5.26, "difference_as_percent": -0.1}, "search_by_charge": {"+3": "It found no state more than 0.05 eV lower.", "+2": "It found no state more than 0.05 eV lower.", "+1": "It found no state more than 0.05 eV lower."}}}, "HSE06": {"method": {"name": "HSE06 supercell at one k-point, with the atoms relaxed from where r²SCAN left them after a search in PBEsol, and corrected for its size, with r²SCAN's changes of energy in a larger supercell of 144 atoms", "program": "Our DFT code, after the semilocal runs in VASP 6.6.1, with our own scripts for the search, the relaxations and the size correction", "known_error": "As it's run here, against 9 measured levels of interstitials (all in Si or Ge), this method was 0.13 eV off on average, or 12% of the gap (28% at worst), where guessing mid-gap is 26% off. Any that it didn't find in the gap (2) count as at its edge. That missed our pass mark, since it lacked over a fifth of the levels. It gave no value for 1 more. The tests of the method as it's run here weren't blind: the calculation, and our rules for which values count, were refined after results on those cases had been seen, though nothing was fitted to them."}, "values": {"host_band_gap_eV": 2.23, "stable_charges": [3, 2, 1, 0], "further_charges_may_be_stable": true, "transition_levels": [{"charges": "+3/+2", "above_valence_band_eV": 0.17, "below_conduction_band_eV": 2.05}, {"charges": "+2/+1", "above_valence_band_eV": 0.72, "below_conduction_band_eV": 1.51}, {"charges": "+1/0", "above_valence_band_eV": null, "below_conduction_band_eV": null}]}}, "DD-RSH-CAM": {"method": {"name": "DD-RSH-CAM supercell at one k-point, with the atoms relaxed from where r²SCAN left them after a search in PBEsol, and corrected for its size, with r²SCAN's changes of energy in a larger supercell of 144 atoms", "program": "Our DFT code, after the semilocal runs in VASP 6.6.1, with our own scripts for the search, the relaxations and the size correction", "known_error": "As it's run here, against 9 measured levels of interstitials (all in Si or Ge), this method was 0.23 eV off on average, or 20% of the gap (54% at worst), and mostly too high, where guessing mid-gap is 26% off. Any that it didn't find in the gap (2) count as at its edge. That missed our pass mark, since it lacked over a fifth of the levels. It gave no value for 1 more. The tests of the method as it's run here weren't blind: the calculation, and our rules for which values count, were refined after results on those cases had been seen, though nothing was fitted to them."}, "values": {"host_band_gap_eV": 2.44, "stable_charges": [3, 2, 1, 0], "further_charges_may_be_stable": true, "transition_levels": [{"charges": "+3/+2", "above_valence_band_eV": 0.26, "below_conduction_band_eV": 2.18}, {"charges": "+2/+1", "above_valence_band_eV": 0.89, "below_conduction_band_eV": 1.55}, {"charges": "+1/0", "above_valence_band_eV": null, "below_conduction_band_eV": null}], "capture_of_a_carrier": {"charge_before": 2, "captures": "electron", "zero_phonon_line_eV": 1.55, "relaxation_energy_eV": 0.33, "mean_phonon_energy_meV": 94, "huang_rhys_factor": 3.6, "classical_barrier_to_nonradiative_capture_eV": 1.11, "emission_peak_if_radiative_eV": 1.22, "emission_width_at_300_K_eV": 0.43}}}}, "formation_energy_from_the_elements_in_mid_gap": {"about": "The guest comes from its element at 0 K, and any atom that it replaces returns to its own, so no compound limits their chemical potentials. The Fermi level is in the middle of HSE06's gap, and each method has its own lowest charge there. The elements have r²SCAN's structures and magnetic orders in each method, but for weak moments and moves worth under 0.05 eV, and any change that r²SCAN found in a larger supercell is added in each. Unless it's noted otherwise, the r²SCAN and rev-vdW-DF2 values are VASP's, shifted by our DFT code's difference from it on single points in r²SCAN. The HSE06 value comes from the same code and supercells as its levels, with no dispersion forces. The rev-vdW-DF2 value comes from single points in VASP on r²SCAN's structures and spins, at each charge within 0.5 eV of the lowest in r²SCAN. HSE06's and rev-vdW-DF2's formation energies haven't been checked against measurements.", "r²SCAN": {"program": "VASP, shifted towards our DFT code", "charge": 1, "energy_eV": 5.26}, "HSE06": {"no_value": "It isn't settled in this method."}, "rev-vdW-DF2": {"program": "VASP, shifted towards our DFT code", "charge": 1, "energy_eV": 5.31}, "agreement": {"on_the_sign": "they agree", "spread_eV": 0.05, "spread_as_percent_of_the_mean_size": 1}}, "explaining_quantities": {"about": "These are for the first supercell, and the charges that came out stable, except those whose energy is only an estimate. Each functional relaxes from the last one's structure, and stops once it's predicted to gain under 8 meV more (16 in r²SCAN, after its first step), so distances may be a few hundredths of an Å off its own minimum, or still the last one's. One k-point can split bonds that should be equal, by as much as 6% for a soft centre in a narrow gap, and so a splitting of that size doesn't show a real distortion. A guest's move off its site may be false too. Orbitals are Kohn–Sham ones at the supercell's one k-point, which misses the band edges, and count from that functional's own valence-band top with no correction for the cell's charge, so they aren't transition levels. The nearest atoms needn't all be bonded.", "host_band_edges_on_r²SCAN's_structure_with_the_mean_potentials_aligned": {"r²SCAN": {"valence_band_top_eV": 0.0, "conduction_band_bottom_eV": 1.72}, "HSE06": {"valence_band_top_eV": -0.49, "conduction_band_bottom_eV": 1.74}}, "host_static_permittivity_in_r²SCAN_principal_values": [9.9, 9.9, 9.9], "r²SCAN": {"moments_and_shares": "within VASP's atomic spheres", "by_charge": {"+3": {"no_atom_moved_in_this_functional": true, "nearest_atoms_Å": {"C": [1.9, 1.9, 1.94, 1.95], "Si": [2.36, 2.36, 2.37, 2.37, 2.37, 2.37]}, "largest_move_of_a_host_atom_Å": 0.21, "the_cell's_moment_μB": 3, "moment_on_the_guest_μB": 1.83, "highest_filled_orbital": {"eV": 0.27, "percent_on_the_guest": 50}, "lowest_empty_orbital": {"eV": 0.91, "percent_on_the_guest": 58}}, "+2": {"nearest_atoms_Å": {"C": [1.93, 1.95, 1.98, 1.98], "Si": [2.31, 2.34, 2.34, 2.35, 2.35, 2.38]}, "largest_move_of_a_host_atom_Å": 0.18, "the_cell's_moment_μB": 4, "moment_on_the_guest_μB": 2.28, "highest_filled_orbital": {"eV": 0.54, "percent_on_the_guest": 55}, "lowest_empty_orbital": {"eV": 1.03, "percent_on_the_guest": 56}}, "+1": {"nearest_atoms_Å": {"C": [1.98, 1.98, 1.99, 1.99], "Si": [2.32, 2.32, 2.32, 2.32, 2.32, 2.32]}, "largest_move_of_a_host_atom_Å": 0.14, "the_cell's_moment_μB": 5, "moment_on_the_guest_μB": 2.62, "highest_filled_orbital": {"eV": 0.73, "percent_on_the_guest": 53}, "lowest_empty_orbital": {"eV": 1.89, "percent_on_the_guest": 36}}}}, "HSE06": {"moments_and_shares": "Hirshfeld's and Voronoi's, in our DFT code", "by_charge": {"+3": {"nearest_atoms_Å": {"C": [1.9, 1.9, 1.93, 1.94], "Si": [2.36]}, "largest_move_of_a_host_atom_Å": 0.21, "the_cell's_moment_μB": 3, "moment_on_the_guest_μB": 2.01, "highest_filled_orbital": {"eV": 0.1, "percent_on_the_guest": 30}, "lowest_empty_orbital": {"eV": 1.63, "percent_on_the_guest": 34}}, "+2": {"nearest_atoms_Å": {"C": [1.92, 1.94, 1.97, 1.97], "Si": [2.32, 2.34, 2.35, 2.35, 2.36, 2.39]}, "largest_move_of_a_host_atom_Å": 0.19, "the_cell's_moment_μB": 4, "moment_on_the_guest_μB": 2.5, "highest_filled_orbital": {"eV": 0.42, "percent_on_the_guest": 33}, "lowest_empty_orbital": {"eV": 1.86, "percent_on_the_guest": 33}}, "+1": {"nearest_atoms_Å": {"C": [1.97, 1.97, 1.98, 1.98], "Si": [2.33, 2.33, 2.33, 2.33, 2.33, 2.33]}, "largest_move_of_a_host_atom_Å": 0.15, "the_cell's_moment_μB": 5, "moment_on_the_guest_μB": 2.88, "highest_filled_orbital": {"eV": 0.74, "percent_on_the_guest": 33}, "lowest_empty_orbital": {"eV": 2.54, "percent_on_the_guest": 10}}}}, "DD-RSH-CAM": {"moments_and_shares": "Hirshfeld's and Voronoi's, in our DFT code", "by_charge": {"+3": {"nearest_atoms_Å": {"C": [1.91, 1.91, 1.93, 1.94], "Si": [2.37, 2.37, 2.38, 2.38, 2.38, 2.38]}, "largest_move_of_a_host_atom_Å": 0.21, "the_cell's_moment_μB": 3, "moment_on_the_guest_μB": 2.22, "highest_filled_orbital": {"eV": -0.25, "percent_on_the_guest": 20}, "lowest_empty_orbital": {"eV": 2.01, "percent_on_the_guest": 31}}, "+2": {"nearest_atoms_Å": {"C": [1.93, 1.94, 1.98, 1.98], "Si": [2.32, 2.34, 2.35, 2.35, 2.36, 2.39]}, "largest_move_of_a_host_atom_Å": 0.19, "the_cell's_moment_μB": 4, "moment_on_the_guest_μB": 2.72, "highest_filled_orbital": {"eV": 0.17, "percent_on_the_guest": 26}, "lowest_empty_orbital": {"eV": 2.27, "percent_on_the_guest": 29}}, "+1": {"nearest_atoms_Å": {"C": [1.98, 1.98, 1.98, 1.98], "Si": [2.33, 2.33, 2.33, 2.33, 2.33, 2.33]}, "largest_move_of_a_host_atom_Å": 0.15, "the_cell's_moment_μB": 5, "moment_on_the_guest_μB": 3.09, "highest_filled_orbital": {"eV": 0.61, "percent_on_the_guest": 30}, "lowest_empty_orbital": {"eV": 2.85, "percent_on_the_guest": 6}}}}}, "structure": {"host": {"relaxed_in": "r²SCAN", "relaxed_by": "our DFT code", "cell": {"a": 4.357}, "sites": [["Si", "4a", 0, 0, 0], ["C", "4c", 0.25, 0.25, 0.25]], "starting_structure": "a measured one from the Crystallography Open Database"}, "defect_in_r²SCAN": {"supercell_vectors_Å": [[0.0, -4.357, 8.713], [8.713, 0.0, 4.357], [-4.357, 8.713, 0.0]], "the_16_nearest_atoms_from_the_guest_by_charge_Å": {"+3": [["C", -1.09, 1.09, 1.1], ["C", 1.11, 1.09, -1.1], ["C", -1.12, -1.12, -1.12], ["C", 1.13, -1.12, 1.12], ["Si", 0.0, -2.36, 0.0], ["Si", -2.36, -0.05, -0.03], ["Si", -0.03, -0.06, -2.36], ["Si", 0.04, -0.05, 2.36], ["Si", 2.37, -0.05, 0.03], ["Si", 0.01, 2.37, -0.01], ["C", -3.29, 1.09, -1.1], ["C", -1.11, 1.08, -3.3], ["C", -1.1, 3.29, -1.12], ["C", 3.3, 1.09, 1.1], ["C", 1.12, 3.29, 1.11], ["C", -1.11, -1.12, 3.29]], "+2": [["C", -1.03, 1.15, 1.15], ["C", -1.09, -1.14, -1.14], ["C", 1.19, 1.13, -1.11], ["C", 1.19, -1.11, 1.12], ["Si", -2.3, -0.04, -0.04], ["Si", 0.03, -0.01, -2.34], ["Si", 0.03, -2.34, -0.01], ["Si", 0.05, 0.0, 2.35], ["Si", 0.06, 2.35, -0.01], ["Si", 2.38, 0.0, -0.01], ["C", -3.24, 1.11, -1.1], ["C", -3.25, -1.11, 1.1], ["C", -1.06, -1.1, 3.29], ["C", -1.06, 1.1, -3.29], ["C", -1.06, -3.29, 1.1], ["C", -1.05, 3.3, -1.11]], "+1": [["C", -1.15, -1.14, -1.14], ["C", 1.15, -1.14, 1.15], ["C", 1.15, 1.15, -1.15], ["C", -1.14, 1.15, 1.15], ["Si", -0.01, -2.32, 0.0], ["Si", 0.0, 0.0, -2.32], ["Si", -2.32, 0.01, 0.0], ["Si", 2.32, 0.0, -0.01], ["Si", 0.0, 0.01, 2.32], ["Si", 0.0, 2.32, 0.0], ["C", 1.1, -3.29, -1.11], ["C", -1.1, -1.1, 3.29], ["C", 3.29, 1.11, 1.1], ["C", -3.29, -1.1, 1.11], ["C", 1.1, -1.11, -3.29], ["C", -1.11, 1.1, -3.29]]}}}, "notes": {"on all the methods": ["Charges from +6 to −4 were calculated, in a supercell of 72 atoms whose images lie 9.7 Å apart. There, at one mean-value k-point, away from Γ, VASP relaxed 128 defect structures with PBEsol, and then, with r²SCAN, the best at each charge that the defect held. A relaxation stops, often at its first step in the second functional, once it is predicted to gain under 4 meV more in the first or 8 meV in the second (16 after its first step), and that gain is counted. One that runs out of steps may have up to 50 meV left. The size correction (after Kumagai and Oba) uses a static permittivity of 9.9. Of the structures in PBEsol, 72 began from random places, at charges of +4, +3, +2, +1, 0 and −1, and eleven of these came to no usable end. Where PBEsol left other forms near the best there, the lowest few were relaxed in r²SCAN too. That stage found no clearly lower state that is counted. Afterwards the best structure was relaxed again in r²SCAN with another net moment: 2 μB at −2. Such starting structures were picked by the spins that a hybrid or a second code had found in a first pass, by close d orbitals, or by the next charge's new spin. That gave a lower state, in the first supercell by 0.49 eV at −2 (from 0 to 2 μB).", "Only its likeliest places and some random ones were calculated, so a lower one may have been missed.", "A guest that takes a host atom's site, and leaves that atom between the others, can count as this defect too, but the search often misses such forms. The values aren't compared with those of the two as separate defects, which may cost less.", "Only the nearest neighbours are listed, so longer bonds may be left out.", "Every value leaves out spin–orbit coupling, which in r²SCAN hardly changes the host's gap.", "The host was relaxed with its symmetry kept. On a coarser k-mesh that both codes took, VASP's gap with the supercell's PAW files differs from our DFT code's in HSE06 by +0.004 eV (+0.2%), and in DD-RSH-CAM by +0.025 eV (+1.0%).", "DD-RSH-CAM's share of exact exchange comes from the electronic permittivity in r²SCAN, and wasn't made self-consistent. Fitted to the screening in the random-phase approximation on r²SCAN's bands, its inverse range is 1.45 Å⁻¹.", "The search can still miss a lower structure. In 91 settled defects of a random sample, twelve further random starting structures at each charge that they held lowered the least energy at some Fermi level by over 0.1 eV in 11, in r²SCAN's first supercell. The median of those falls was 0.4 eV (17% of the gap), and the largest 1.9 eV. Counting unstable charges too, 27 of 424 states fell by over 0.1 eV. This record's values include no such further random structures.", "To scale any error here, 0.1 eV is 4.5% of this crystal's gap in HSE06. The tests and other runs of ours that the methods' notes cite mostly used earlier builds of the programs."], "on r²SCAN": ["Aligned by the mean electrostatic potential, HSE06's valence-band top lies 0.49 eV below r²SCAN's, and its conduction-band bottom 0.01 eV above r²SCAN's, whose gap is 1.72 eV with the supercell's settings. Unless it is said below, a deep level stays put while those edges move, so its depth changes by that edge's shift.", "With r²SCAN, VASP also relaxed the states that are stable or nearly so in a larger supercell, of 144 atoms whose images lie 12.7 Å apart, and corrected them likewise. That changed their energies by −0.33 eV at +4, −0.14 eV at +3, −0.04 eV at +2 and −0.02 eV at +1. The results include those changes, while the structures and the relaxation that follows a capture are the first cell's. Any other charge takes the change of the nearest one that was repeated. Counting from the valence-band top, the first cell alone gave (+3/+2) at 0.31 eV; (+2/+1) at 0.84 eV; (+1/0) not settled.", "The level (+1/0) isn't given: a further electron may well be held like the one before it, but this method can't show how deeply. It isn't known whether the defect can turn negative.", "At a charge of +3, with three unpaired electrons and 81% of the atoms' spin on one Cr, it has 4 C at 1.90 to 1.95 Å. At a charge of +2, with four unpaired electrons and 81% of the atoms' spin on one Cr, it has 4 C at 1.93 to 1.98 Å and 5 Si at 2.31 to 2.35 Å. At a charge of +1, with five unpaired electrons and 79% of the atoms' spin on one Cr, it has 4 C at 1.99 Å and 6 Si at 2.32 Å.", "From its element at 0 K, whatever else that would form, it costs 0.01 eV less.", "At a charge of +2 the defect can capture an electron from the conduction-band bottom, which frees 1.37 eV. The atoms then move, by 0.7 amu^½ Å in mass-weighted distance, and give 0.30 eV to phonons, so the emission peaks at 1.07 eV. Of that relaxation, 0.11 eV is the correction for the cell's size, mostly for the ions' polarisation beyond it. The motion and its forces are only those within the cell. By the forces that set off that motion, the phonons' mean energy is 90 meV, and so the Huang–Rhys factor is 3.3. That makes the band 0.38 eV wide at half its height in the cold, and 0.40 eV at 300 K. The two states' parabolas cross 0.97 eV up, which is the classical barrier to capture without light. Any error in HSE06's gap passes into these energies. Stiff modes rule the phonons' mean energy, so the Huang–Rhys factor is a lower bound. This isn't the light of a transition within Cr's own d or f shells, which wasn't calculated. In our tests of an earlier version of this method in GaN, emission peaks were 0.15 to 0.9 eV too low, or 4 to 26% of its gap.", "Where Cr has a partly filled d or f shell, its levels are less sure, since r²SCAN misplaces such a shell.", "These further numbers aren't settled. By r²SCAN's own states, at +6, +5, +4, +3, +2, +1, 0, −1, −2, −3 and −4, (+1/0) lies 0.46 eV inside the conduction band.", "These numbers aren't settled, and are only for information. With the Fermi level at the valence-band top, the formation energy came out at 6.35 eV or less at a charge of 0. A bound isn't a run's energy, but that of the next charge with a weakly bound carrier added.", "With the Fermi level at the valence-band top, the formation energy is 5.40 eV at a charge of +6, 3.98 eV at +5, 8.96 eV at −1, 12.06 eV at −2, 15.79 eV at −3 and 19.88 eV at −4. By these runs those charges are never stable, and in a larger cell the defect may not keep them.", "At a charge of +4, where it isn't stable, the last carriers may be the band's own, which only so small a cell holds near the defect. The size correction reaches 4.4 eV in the first supercell, so the energy at a charge of +4 and +3 is less sure. The level (+3/+2) lies inside r²SCAN's own valence band, and would leave the gap if it moved with that edge to HSE06's.", "The chemical potentials rest on energies at 0 K in r²SCAN, by our DFT code, of the elements, the host and any competing phases, each relaxed within its symmetry and searched for lower magnetic states in small cells. Those phases were picked from lists of known and predicted crystals by earlier calculations and learned potentials' estimates, so one may have been missed. Unmeasured cells that seem to be only the host with a little of the guest weren't counted."], "on HSE06": ["Our DFT code then relaxed the perfect cell and twelve of the defect's structures in HSE06, on the same lattice. The perfect cell's atoms hardly moved. The valence-band top is the perfect cell's highest level, moved by HSE06's step from its k-point to the true top, and the gap of 2.2 eV is HSE06's by our DFT code.", "At each structure's end our DFT code searched for a lower electronic state, with the net spin free. The atoms were held in that search, so it can miss a state that is lower only once they have moved. For the states that count it found none more than 0.03 eV lower.", "With r²SCAN, VASP also relaxed the states that are stable or nearly so in a larger supercell, of 144 atoms whose images lie 12.7 Å apart, and corrected them likewise. That changed their energies by −0.33 eV at +4, −0.14 eV at +3, −0.04 eV at +2 and −0.02 eV at +1. HSE06 wasn't run in that cell, and its energies at those charges are given the same changes. Any other charge takes the change of the nearest one that was repeated.", "It isn't known whether the defect can turn negative.", "Counting from the valence-band top, the study from r²SCAN's energies, in the same gap, has (+3/+2) at 0.40 eV; (+2/+1) at 0.86 eV; (+1/0) not settled.", "At a charge of +3, with three unpaired electrons and 67% of the atoms' spin on one Cr, it has 4 C at 1.90 to 1.94 Å. At a charge of +2, with four unpaired electrons and 62% of the atoms' spin on one Cr, it has 4 C at 1.92 to 1.97 Å and 1 Si at 2.32 Å. At a charge of +1, with five unpaired electrons and 58% of the atoms' spin on one Cr, it has 4 C at 1.98 Å and 6 Si at 2.33 Å.", "The defect's own relaxation in HSE06 gained 0.04 eV at +6, 0.03 eV at +5, 0.01 eV at +4, 0.01 eV at +3, 0.01 eV at +2, 0.01 eV at +1, 0.01 eV at 0, 0.02 eV at −1, 0.02 eV at −2, 0.01 eV at −3 and 0.01 eV at −4.", "Of that relaxation, 0.11 eV is the correction for the cell's size, mostly for the ions' polarisation beyond it. The motion and its forces are only those within the cell. By the forces that set off that motion, the phonons' mean energy is 93 meV, and so the Huang–Rhys factor is 4.1. That makes the band 0.44 eV wide at half its height in the cold, and 0.45 eV at 300 K. The two states' parabolas cross 0.84 eV up, which is the classical barrier to capture without light. Any error in HSE06's gap passes into these energies. Stiff modes rule the phonons' mean energy, so the Huang–Rhys factor is a lower bound. This isn't the light of a transition within Cr's own d or f shells, which wasn't calculated. This hybrid's light, as it's calculated here, wasn't checked against measurement.", "Where Cr has a partly filled d or f shell, its levels are less sure, since its starting structures and spins come from semilocal functionals, and a hybrid too can misplace such a shell. That near the valence-band top, and at so high a charge, (+3/+2) may not lie in the gap at all, given the error of the correction for the cell's size.", "These further numbers aren't settled. By HSE06's own states, at +6, +5, +4, +3, +2, +1, 0, −1, −2, −3 and −4, (+1/0) lies 0.63 eV inside the conduction band."], "on DD-RSH-CAM": ["Our DFT code then relaxed the perfect cell and twelve of the defect's structures in DD-RSH-CAM, on the same lattice. The perfect cell's atoms hardly moved. The valence-band top is the perfect cell's highest level, moved by DD-RSH-CAM's step from its k-point to the true top, and the gap of 2.4 eV is DD-RSH-CAM's by our DFT code. DD-RSH-CAM's share of exact exchange falls from 100% at short range to 15% at long range, which is the inverse of the crystal's electronic permittivity, and is half way between at 0.3 Å.", "At each structure's end our DFT code searched for a lower electronic state, with the net spin free. The atoms were held in that search, so it can miss a state that is lower only once they have moved. For the states that count it found none more than 0.03 eV lower.", "With r²SCAN, VASP also relaxed the states that are stable or nearly so in a larger supercell, of 144 atoms whose images lie 12.7 Å apart, and corrected them likewise. That changed their energies by −0.33 eV at +4, −0.14 eV at +3, −0.04 eV at +2 and −0.02 eV at +1. DD-RSH-CAM wasn't run in that cell, and its energies at those charges are given the same changes. Any other charge takes the change of the nearest one that was repeated.", "As the Fermi level rises through the gap, the defect's charge goes from +3 to +2, then +1, then 0. (+3/+2) lies 0.26 eV above the valence-band top and 2.18 eV below the conduction-band bottom. (+2/+1) lies 0.89 eV above the valence-band top and 1.55 eV below the conduction-band bottom. (+1/0) isn't settled: at a charge of 0, a further electron may well be held like the one before it, but this method can't show by how much. It isn't known whether the defect can turn negative.", "Counting from the valence-band top, the study from r²SCAN's energies, in HSE06's gap of 2.2 eV, has (+3/+2) at 0.40 eV; (+2/+1) at 0.86 eV; (+1/0) not settled. That puts (+3/+2) 1.82 eV and (+2/+1) 1.37 eV below HSE06's conduction-band bottom.", "At a charge of +3, with three unpaired electrons and 74% of the atoms' spin on one Cr, it has 4 C at 1.91 to 1.94 Å. At a charge of +2, with four unpaired electrons and 68% of the atoms' spin on one Cr, it has 4 C at 1.93 to 1.98 Å and 4 Si at 2.32 to 2.35 Å. At a charge of +1, with five unpaired electrons and 62% of the atoms' spin on one Cr, it has 4 C at 1.98 Å and 6 Si at 2.33 Å.", "The defect's own relaxation in DD-RSH-CAM gained 0.07 eV at +6, 0.03 eV at +5, 0.02 eV at +4, 0.02 eV at +3, 0.01 eV at +2, 0.01 eV at +1, 0.01 eV at 0, 0.09 eV at −1, 0.06 eV at −2, 0.05 eV at −3 and 0.02 eV at −4.", "At a charge of +2 the defect can capture an electron from the conduction-band bottom, which frees 1.55 eV. The atoms then move, by 0.7 amu^½ Å in mass-weighted distance, and give 0.33 eV to phonons, so the emission peaks at 1.22 eV. Of that relaxation, 0.11 eV is the correction for the cell's size, mostly for the ions' polarisation beyond it. The motion and its forces are only those within the cell. By the forces that set off that motion, the phonons' mean energy is 94 meV, and so the Huang–Rhys factor is 3.6. That makes the band 0.42 eV wide at half its height in the cold, and 0.43 eV at 300 K. The two states' parabolas cross 1.1 eV up, which is the classical barrier to capture without light. Any error in DD-RSH-CAM's gap passes into these energies. Stiff modes rule the phonons' mean energy, so the Huang–Rhys factor is a lower bound. This isn't the light of a transition within Cr's own d or f shells, which wasn't calculated. This hybrid's light, as it's calculated here, wasn't checked against measurement.", "Where Cr has a partly filled d or f shell, its levels are less sure, since its starting structures and spins come from semilocal functionals, and a hybrid too can misplace such a shell. That near the valence-band top, and at so high a charge, (+3/+2) may not lie in the gap at all, given the error of the correction for the cell's size.", "These further numbers aren't settled. By DD-RSH-CAM's own states, at +6, +5, +4, +3, +2, +1, 0, −1, −2, −3 and −4, (+1/0) lies 1.24 eV inside the conduction band."]}, "run_times": ["HSE06 single point, with a search for lower states, in our DFT code (72 atoms): 85 s on 8 vCPUs (AMD EPYC).", "HSE06 relaxation, with a search for lower states, in our DFT code, 2 runs (72 to 73 atoms): 34 to 280 s each on 8 vCPUs (AMD EPYC).", "HSE06 band edges of the host in our DFT code (2 atoms): 5 s on 16 vCPUs (AMD EPYC).", "HSE06 relaxation, with a search for lower states, in our DFT code, 11 runs (73 atoms): 12 to 34 s each on one H200.", "DD-RSH-CAM single point, with a search for lower states, in our DFT code (72 atoms): 107 s on 8 vCPUs (AMD EPYC).", "DD-RSH-CAM relaxation, with a search for lower states, in our DFT code, 2 runs (72 to 73 atoms): 48 to 352 s each on 8 vCPUs (AMD EPYC).", "DD-RSH-CAM band edges of the host in our DFT code (2 atoms): 7 s on 16 vCPUs (AMD EPYC).", "DD-RSH-CAM relaxation, with a search for lower states, in our DFT code, 11 runs (73 atoms): 24 to 47 s each on one H200.", "HSE06 single point, with a search for lower states, in our DFT code (73 atoms): 11 s on one H200.", "DD-RSH-CAM single point, with a search for lower states, in our DFT code (73 atoms): 18 s on one H200.", "HSE06 single point of a reference in our DFT code (2 atoms): 29 s on 8 vCPUs (AMD EPYC).", "r²SCAN single point, with a search for lower states, in our DFT code, 4 runs (72 to 73 atoms): 32 to 140 s each on 8 vCPUs (AMD EPYC, Intel Xeon).", "r²SCAN single point of a reference in our DFT code (2 atoms): 8 s on 8 vCPUs (AMD EPYC)."]}